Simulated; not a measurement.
{"series": "A radical breaks one of a surface atom's bonds (the etchant: X; the surface: Si₀.₅Ge₀.₅(100)-(2×1), with one X on each dimer atom; the site: atom 49, (*Ge)(*GeX)(*Si)SiX; the bond: to *GeX (a dimer bond); the atom's end groups: X; the atom's bonds to the solid: 3; the atom that the radical attacks: the reacting one)", "what_changes": "the halogen X", "about": "These values are gathered from the members' own records, and the series may have further members that aren't given here. A pair of members is compared in the methods that have both. The methods disagree on it if two put it in opposite orders, each by more than any stated margin, and it's otherwise too close to tell if one is within that margin. Signs are counted likewise. A percentage is null where the mean size is within the margin. Agreement between methods doesn't show that they're right.", "quantities": [{"quantity": "the reaction energy, in eV", "methods_and_checks": ["Plane-wave PAW DFT on slabs in the DFT code, with no zero-point terms. A learned potential proposed the structures, r²SCAN+rVV10 converged them, and any other method is a single point on those. For five abstractions of H from silanes and germane by H or Br atoms in the gas, whose measured activation energies are 0.03 to 0.22 eV, r²SCAN+rVV10 and HSE06-D3(BJ) gave no barrier, and CCSD(T) on r²SCAN+rVV10's paths was 67% too low, so all missed our mark. The highest step of one atom's removal didn't predict the measured activation energies of eight whole etches of Si and SiO₂, and missed our mark. Three of those, all by halogens or their atoms, had a stage for which no path to a stable product was found, and the other five were off by 0.8 eV on average (about 80%). RPBE has no dispersion term, so can put a state that dispersion binds, as it does a large adsorbed molecule, far too high. The methods' agreement is therefore also counted without it. A value “on a cluster” is a hybrid's on the slab, corrected to the named method on a cluster that is cut from it, and so isn't independent of that hybrid's."], "members": [{"member": "F", "note": "Its own record lists a doubt.", "r²SCAN+rVV10": -4.57, "HSE06-D3(BJ)": -4.27, "rev-vdW-DF2": -4.7, "RPBE": -4.01, "ωB97M-V on a cluster": -4.5}, {"member": "Cl", "note": "Its own record lists a doubt.", "r²SCAN+rVV10": -1.91, "HSE06-D3(BJ)": -1.87, "rev-vdW-DF2": -1.91, "RPBE": -1.1, "ωB97M-V on a cluster": -1.92}], "agreement": {"margin": 0.03, "all methods but RPBE and ωB97M-V on a cluster": {"on_each_member's_sign": {"agree": 2, "disagree": 0}, "on_each_pair's_order": {"agree": 1, "disagree": 0}}, "all methods": {"on_each_member's_sign": {"agree": 2, "disagree": 0}, "on_each_pair's_order": {"agree": 1, "disagree": 0}}, "HSE06-D3(BJ) against r²SCAN+rVV10": {"on_each_member's_sign": {"agree": 2, "disagree": 0}, "on_each_pair's_order": {"agree": 1, "disagree": 0}, "mean_difference": 0.17, "mean_absolute_difference_as_percent_of_the_mean_size": 5.2, "mean_absolute_difference_in_changes_between_members_as_percent_of_their_mean_size": 9.8}, "rev-vdW-DF2 against r²SCAN+rVV10": {"on_each_member's_sign": {"agree": 2, "disagree": 0}, "on_each_pair's_order": {"agree": 1, "disagree": 0}, "mean_difference": -0.065, "mean_absolute_difference_as_percent_of_the_mean_size": 2.0, "mean_absolute_difference_in_changes_between_members_as_percent_of_their_mean_size": 4.9}, "RPBE against r²SCAN+rVV10": {"on_each_member's_sign": {"agree": 2, "disagree": 0}, "on_each_pair's_order": {"agree": 1, "disagree": 0}, "mean_difference": 0.685, "mean_absolute_difference_as_percent_of_the_mean_size": 21.1, "mean_absolute_difference_in_changes_between_members_as_percent_of_their_mean_size": 9.4}, "ωB97M-V on a cluster against r²SCAN+rVV10": {"on_each_member's_sign": {"agree": 2, "disagree": 0}, "on_each_pair's_order": {"agree": 1, "disagree": 0}, "mean_difference": 0.03, "mean_absolute_difference_as_percent_of_the_mean_size": 1.2, "mean_absolute_difference_in_changes_between_members_as_percent_of_their_mean_size": 3.0}}}]}